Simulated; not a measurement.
{"formula": "Ca2SiB2O7", "space_group": "P-42_1m", "property": "point defect", "of": {"defect": "interstitial H"}, "method": {"name": "HSE06 supercell at one k-point, with the atoms held where r²SCAN left them after a search in PBEsol, and corrected for its size", "program": "VASP 6.6.1, with our DFT code for the band gap and the permittivities, and pydefect 0.10.1 for the correction", "known_error": "Hydrogen's levels were 0.09 eV from measured ones on average in eight semiconductors, though in wide gaps it came out deep where a shallow state is also seen."}, "notes": ["Charges from +1 to −1 were calculated, in a supercell of 96 atoms whose images lie 10.0 Å apart. There, at one mean-value k-point, away from Γ, VASP relaxed eleven defect structures with PBEsol, and then, with r²SCAN, the best at each charge that the defect held. A relaxation stops, often at its first step in the second functional, once it is predicted to gain under 4 meV more in the first or 8 meV in the second, and that gain is counted. One that runs out of steps may have up to 50 meV left. The size correction (after Kumagai and Oba) uses a static permittivity of 7.6 to 9.4 by axis.", "Only its likeliest places were calculated, so a lower one may have been missed. Only the nearest neighbours are listed, so longer bonds may be left out.", "The remaining notes are on the crystal's structure and ground state.", "The gap in r²SCAN is typically 20 to 30% too narrow, by our tests."], "caution": "Some of these results are doubtful; see the notes after them.", "structure": {"cell": {"a": 7.103, "c": 4.806}, "sites": [["Ca", "4e", 0.1604, 0.6604, 0.4895], ["Si", "2a", 0, 0, 0], ["B", "4e", 0.3671, 0.8671, 0.0381], ["O", "2c", 0, 0.5, 0.8413], ["O", "4e", 0.3559, 0.8559, 0.7513], ["O", "8f", 0.0788, 0.1763, 0.813]], "relaxed_in": "r²SCAN", "starting_structure": "a measured one from the Crystallography Open Database"}, "values": {"host_band_gap_eV": 7.72, "stable_charges": [1, -1], "transition_levels": [{"charges": "+1/-1", "above_valence_band_eV": 4.36, "below_conduction_band_eV": 3.37}]}, "ground_state": {"method": "r²SCAN", "program": "our DFT code", "energy_above_hull_meV_per_atom": 0, "magnetic_order": "none"}, "notes_on_the_results": {"notes": ["VASP then ran HSE06 on three of the defect's structures and on the perfect cell, with the atoms held. Those are the states that were stable in r²SCAN or might become so, and the hybrid hasn't tested any other charge. The valence-band top is the perfect cell's highest level, moved by r²SCAN's step from its k-point to the true top, and the gap of 7.7 eV is HSE06's by our DFT code.", "As the Fermi level rises through the gap, the defect's charge goes from +1 to −1. (+1/−1) lies 4.36 eV above the valence-band top and 3.37 eV below the conduction-band bottom. It takes more than one electron at once (negative U), and there the charge 0 lies 1.99 eV higher.", "Counting from the valence-band top, the study from r²SCAN's energies, in the same gap, has (+1/−1) at 4.27 eV.", "At a charge of +1, it has 1 O at 1.10 Å. At a charge of −1, it has 1 B at 1.20 Å, and one B atom has moved 0.8 Å towards it.", "HSE06 often makes so wide a gap too narrow, by a few tenths of an eV or, in the widest, by over 2 eV, so levels may lie further from one edge or both than is given, and one just inside the true gap may be missed."]}, "run_times": {"this_property": ["Our DFT code, r²SCAN single point (24 atoms, 48 k-points): 16 s on 4 vCPUs (Intel Xeon).", "Our DFT code, HSE06 single point with band energies (24 atoms, 36 k-points, bands at 1 k-point): 24 s on 16 vCPUs (AMD EPYC).", "Our DFT code, r²SCAN single point with band energies (24 atoms, 108 k-points, bands at 4 k-points): 21 s on 4 vCPUs (Intel Xeon).", "Our DFT code, r²SCAN DFPT Γ-point phonons, permittivity and Born charges with their ground state (24 atoms, 48 k-points, further k-points of its own for the field's response): 52 s on 16 vCPUs (AMD EPYC).", "pydefect, finite-size charge corrections, 13 runs: 1 to 2 s each on 4 vCPUs, summing to 16 s.", "Its runs, timed or not, include those on the perfect crystal, and the semilocal search for the defect's structures."]}}